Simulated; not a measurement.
{"property": "core-level binding energies and their shifts (XPS)", "surface": "Mo(110), with half a layer of O in threefold hollows (2×1)", "species": "What this step leaves on the surface.", "step": "Dissociative adsorption, on Mo(110), with half a layer of O in threefold hollows (2×1): NH₃ dissociates at a bond to H", "equation": "NH₃ → NH₂* + H*", "notation": "A star marks what is bound to the surface.", "molecules": ["NH₃, ammonia"], "structure_from": "r²SCAN+rVV10 in our DFT code relaxed it, after a search with a learned potential. In that functional the step's energy is -1.54 eV, where a negative one is downhill. That doesn't show that the step occurs, and the product may have lower forms.", "series": ["Core levels after a step on several surfaces: NH₃ dissociates at a bond to H, changing the surface", "Core levels after a step on Mo(110), with half a layer of O in threefold hollows (2×1): HY dissociates at a bond to H, changing the molecule HY"], "slab": "The slab was cut from the bulk crystal, with 4 atomic layers. The lowest 2 are held at the bulk's places. Here its cell has 64 Mo, 8 O, N and 3 H in all, on 1.12 nm², which makes 0.89 of the added species per nm². The pattern of O is borrowed from W(110).", "definition": "A binding energy is the energy that takes one electron out of that atom's core shell, with the other electrons relaxed and the nuclei held, as in the main line of an X-ray photoelectron spectrum (XPS). It counts from the Fermi level. For a shift from a gas, the clean face's work function is added. A shift is this line less the other, so that a positive one is a higher binding energy. Its initial-state part is the change in the depth of the shell's Kohn–Sham level without a hole, and its final-state part is the rest, which is negative where the hole is better screened. Satellites, multiplets and vibrations are left out.", "method": "Plane-wave PAW DFT in VASP 6.6.1, in r²SCAN, RPBE and PBEsol, all on that one structure, with a cutoff of 450 eV, real-space projectors, Gaussian smearing of 0.15 eV, a Γ-centred 3×3 mesh, and the Coulomb kernel cut off across the vacuum. The PAW files are Mo_sv, O, N_GW and H. Each energy is the difference of two self-consistent total energies, with and without the hole (ΔSCF). The hole is spherical and has no spin, and the rest of the core is frozen. The runs have no spin. The electron goes to the Fermi level. Our own classical correction, for a charge and its mirror image with the calculated dipole, takes out the repulsion of the hole's periodic images. Charges are Bader's, from critic2, and count the hole's own. They're only a rough guide to a shift, since a hole makes its atom's basin swell, and the border between two atoms of one element moves easily. So a species' gain of Bader electrons overstates what the hole draws from the slab, most of all where its atom is bonded to the surface. A bond here is a distance within about 0.4 Å of the sum of two covalent radii.", "scale": "The calculation gives only differences, so each functional is made to match one measured line of each element, which no shift depends on: N 1s at 405.52 eV in NH3 gas (as given by Jana and Herbert, 2023); Mo 3d5/2 at 227.9 eV from the Fermi level in molybdenum (as given by the X-Ray Data Booklet).", "known_errors": "Our lab check was on faces of metals, clean and with atoms or small molecules. r²SCAN missed 19 measured shifts of the substrate's own top atoms by 0.07 eV on average, or 20% of their mean size (RPBE by 0.06 eV and PBEsol by 0.06 eV), and by 0.1 at most, and had the right sign in 15 of the 15 of 0.2 eV or more. It missed 34 binding energies by 0.20 eV on average, or 0.05% (RPBE by 0.26 eV and PBEsol by 0.27 eV), and by 0.7 at most. In a change of those from one species or surface to another it missed by 0.29 eV, or 23% of the changes' mean size. That met our own marks. On the molecules by which we chose the PAW files, r²SCAN's shifts differed on average from those of all-electron PySCF, whose whole core relaxes, by 0.04 eV for N (1%; 8 molecules; 0.02 eV in the final-state part alone) and 0.17 eV for Mo (3%; 4 molecules; 0.04 eV in the final-state part alone). In tests on Al, Cu or Ru, a line moved by 0.02 eV on average and 0.07 at most with the holes twice as far apart, at the same coverage (6 holes, in PBEsol); by 0.01 eV on average and 0.02 at most with a finer k-mesh (6 holes, in PBEsol); by 0.04 eV on average and 0.14 at most with a cutoff of 600 eV and exact projectors (6 holes, in r²SCAN). At the top of a tall species the holes' distance moved one by 0.11 eV. No thicker slab of a metal was tested. No shift of a surface species from a free molecule was checked against measurements, and such a one also has the error of the face's vacuum level. The lines are for this coverage, and include the field of the species in the other cells. In three PBEsol tests outside metals, a quarter of the coverage moved a line by 0.14 to 0.37 eV, or 14 to 27% of the species' change to the vacuum level. A line also depends on its structure: bonds 0.02 Å shorter moved one molecule's Hf 4f by 0.22 eV.", "substrate": {"about": "Its own lines are of a hole in a supercell of 64 atoms of the bulk crystal, at the slab's calculated lattice. The scales' crystals have lattices of their own, so even a pure metal's line can differ a little from the one that sets its scale.", "binding_energy_eV": {"Mo 3d5/2": {"r²SCAN": 227.9, "RPBE": 227.9, "PBEsol": 227.9}}, "clean_face's_work_function_eV": {"r²SCAN": 5.09, "RPBE": 4.9, "PBEsol": 5.16}, "work_function_with_the_species_in_r²SCAN_eV": 4.84}, "lines": [{"line": "N 1s", "atom": "N1", "which_is": "N in NH2, bonded to 2 H, and to 2 Mo of the surface", "atoms_like_it_with_itself": 1, "bond_lengths_ang": {"H": [1.02, 1.02], "surface Mo": [2.16, 2.17]}, "height_over_the_clean_face's_outermost_heavy_atom_ang": 0.5, "binding_energy_eV": {"r²SCAN": 397.98, "RPBE": 398.05, "PBEsol": 398.14}, "shifts": [{"from": "free NH3's N bonded to 3 H", "eV": {"r²SCAN": -2.44, "RPBE": -2.57, "PBEsol": -2.23}, "initial-state_part_in_r²SCAN_eV": 1.95, "final-state_part_in_r²SCAN_eV": -4.39}], "in_r²SCAN": {"bader_charge_without_and_with_the_hole_e": [-1.31, -1.28], "species'_gain_of_bader_electrons_with_the_hole": 0.52, "correction_for_the_hole's_images_already_included_eV": -0.01}}, {"line": "Mo 3d5/2", "atom": "Mo2", "which_is": "surface Mo bonded to H, O and 10 Mo, and to N of the species", "atoms_like_it_with_itself": 1, "bond_lengths_ang": {"H": [2.05], "O": [2.11], "Mo": "2.66 to 3.25", "species N": [2.17]}, "height_over_the_clean_face's_outermost_heavy_atom_ang": -1.1, "binding_energy_eV": {"r²SCAN": 228.22, "RPBE": 228.17, "PBEsol": 228.17}, "shifts": [{"from": "the substrate's own line", "eV": {"r²SCAN": 0.32, "RPBE": 0.28, "PBEsol": 0.27}, "initial-state_part_in_r²SCAN_eV": 0.45, "final-state_part_in_r²SCAN_eV": -0.13}], "in_r²SCAN": {"bader_charge_without_and_with_the_hole_e": [0.73, 0.27], "correction_for_the_hole's_images_already_included_eV": 0.0}}, {"line": "Mo 3d5/2", "atom": "Mo3", "which_is": "surface Mo bonded to H, O and 10 Mo", "atoms_like_it_with_itself": 1, "bond_lengths_ang": {"H": [1.87], "O": [2.04], "Mo": "2.64 to 3.21"}, "height_over_the_clean_face's_outermost_heavy_atom_ang": -1.1, "binding_energy_eV": {"r²SCAN": 228.11, "RPBE": 228.06, "PBEsol": 228.05}, "shifts": [{"from": "the substrate's own line", "eV": {"r²SCAN": 0.21, "RPBE": 0.16, "PBEsol": 0.15}, "initial-state_part_in_r²SCAN_eV": 0.28, "final-state_part_in_r²SCAN_eV": -0.07}], "in_r²SCAN": {"bader_charge_without_and_with_the_hole_e": [0.52, 0.07], "correction_for_the_hole's_images_already_included_eV": 0.0}}, {"line": "Mo 3d5/2", "atom": "Mo4", "which_is": "surface Mo bonded to O and 10 Mo, and to N of the species", "atoms_like_it_with_itself": 1, "bond_lengths_ang": {"O": [2.09], "Mo": "2.60 to 3.23", "species N": [2.16]}, "height_over_the_clean_face's_outermost_heavy_atom_ang": -1.1, "binding_energy_eV": {"r²SCAN": 228.16, "RPBE": 228.1, "PBEsol": 228.1}, "shifts": [{"from": "the substrate's own line", "eV": {"r²SCAN": 0.26, "RPBE": 0.21, "PBEsol": 0.2}, "initial-state_part_in_r²SCAN_eV": 0.36, "final-state_part_in_r²SCAN_eV": -0.1}], "in_r²SCAN": {"bader_charge_without_and_with_the_hole_e": [0.6, 0.14], "correction_for_the_hole's_images_already_included_eV": 0.0}}, {"line": "Mo 3d5/2", "atom": "Mo5", "which_is": "surface Mo bonded to 2 O, H and 10 Mo", "atoms_like_it_with_itself": 1, "bond_lengths_ang": {"O": [2.04, 2.06], "H": [2.06], "Mo": "2.64 to 3.17"}, "height_over_the_clean_face's_outermost_heavy_atom_ang": -1.1, "binding_energy_eV": {"r²SCAN": 228.3, "RPBE": 228.24, "PBEsol": 228.23}, "shifts": [{"from": "the substrate's own line", "eV": {"r²SCAN": 0.4, "RPBE": 0.35, "PBEsol": 0.34}, "initial-state_part_in_r²SCAN_eV": 0.5, "final-state_part_in_r²SCAN_eV": -0.1}], "in_r²SCAN": {"bader_charge_without_and_with_the_hole_e": [0.73, 0.26], "correction_for_the_hole's_images_already_included_eV": 0.0}}], "agreement_of_the_functionals": {"shifts_whose_sign_they_agree_on": 5, "shifts_whose_sign_they_disagree_on": 0, "their_mean_span": "0.11 eV, or 16% of the shifts' mean size"}, "clean_face's_top_atoms'_binding_energies_in_r²SCAN_eV": ["Mo bonded to 2 O and 10 Mo, 1.1 Å deep: 228.29", "Mo bonded to O and 10 Mo, 1.2 Å deep: 228.05", "Mo bonded to 14 Mo, 3.4 Å deep: 228.01"], "structure": {"about": "In Å, with z along the outward normal. The atoms with lines are numbered, and the rest of the species and the slab's nearest atoms follow.", "cell_ang": [[10.891, 0.0, 0.0], [-3.63, 10.268, 0.0], [0.0, 0.0, 20.0]], "atoms": ["N1 0.00 0.00 0.00", "Mo2 0.93 -1.14 -1.60", "Mo3 1.86 -3.69 -1.67", "Mo4 -0.01 1.42 -1.62", "Mo5 -0.77 -3.81 -1.64", "H 0.73 0.19 0.69", "H -0.86 -0.21 0.51", "H 0.65 -2.85 -0.51", "O 3.33 -2.88 -0.51", "O -2.20 -2.87 -0.52", "O -1.29 -5.46 -0.52", "O 1.51 2.30 -0.50", "O 2.51 -0.29 -0.48", "O -3.08 -0.29 -0.53", "Mo -1.73 -1.26 -1.71", "Mo -2.60 1.34 -1.67", "Mo 2.85 -2.49 -3.84", "Mo -0.87 3.97 -1.71", "Mo -1.68 -5.06 -3.86", "Mo 0.16 -6.37 -1.64", "Mo -0.77 0.09 -3.89", "Mo 1.04 -5.05 -3.90", "Mo 1.94 0.09 -3.83", "Mo 0.14 -2.49 -3.89", "Mo 1.06 2.66 -3.87", "Mo -3.60 -3.70 -1.72", "Mo 4.70 -3.82 -1.65", "Mo 3.80 -1.25 -1.66", "Mo 2.87 1.32 -1.66", "Mo -1.68 2.65 -3.91", "Mo -2.69 -6.25 -1.72"]}, "run_times": ["the ground state of a slab in VASP, in PBEsol and then RPBE and then r²SCAN (76 atoms): 1,470 s on 16 vCPUs (AMD EPYC).", "a core hole of a slab in VASP, in PBEsol and then RPBE and then r²SCAN, 5 runs (76 atoms): 1,914 to 3,257 s each on 16 vCPUs (AMD EPYC, Intel Xeon)."]}